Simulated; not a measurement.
{"step": "Al(CH3CH(CH2)CH3)Cl* → Al(CH3CH(CH2)CH3)* + Cl*", "abbreviations": {"CH3CH(CH2)CH3": "isobutyl, C4H9"}, "face": "η₂-CuAl(001)", "about": "Part of a network of reactions for the thermal atomic layer deposition of CuAl on itself. The slab was cut from the crystal at rev-vdW-DF2's lattice (a = 12.064, b = 4.085, c = 6.914 Å), and is 11.3 Å thick, with its lowest 70% of atoms held and Al and Cu outermost. That cell is monoclinic, with β = 124.9°. In rev-vdW-DF2 it had the lowest surface energy of 43 endings of 6 low-index faces that aren't polar, each in its smallest cell, at chemical potentials midway between those of the film's equilibria with its two neighbouring solids. In rev-vdW-DF2's tests of this slab with Cl, CO and an adatom, a finer k-mesh than the energies' moved an energy of adsorption by up to 0.02 eV (1.6%), a wider cell (where the site was the same) by 0.01 eV (1.1%), and more held layers by 0.05 eV (3.6%), where the percentages are of those energies' mean size. The film is taken to be this form of the crystal, though it may grow in another, or be amorphous.", "method": "Plane-wave PAW DFT in our DFT code. rev-vdW-DF2 made the structures and vibrations, from starts that learned potentials proposed, and r²SCAN+rVV10, optB88-vdW and RPBE are single points on those structures. optB88-vdW is close kin to rev-vdW-DF2, so their agreement shows little, and RPBE has no dispersion, so it binds large fragments too weakly. A star marks what is adsorbed. Each fragment is alone in its cell on a clean face, where a film that grows is crowded and rough. Energies are electronic, with no zero-point energy unless they say so. The slab is Al60Cu55, with its lowest 80 atoms held, in a cell of 1.23 nm² by 30 Å, with a dipole correction. Its k-mesh is 2×2 shifted for structures and 3×3 shifted for energies, which are extrapolated from a Gaussian smearing of 0.2 eV. Each energy had a search for lower electronic states. rev-vdW-DF2's also tested for a magnet, and the other methods have spin only where it found one. Wavenumbers are with the slab held still, so by the reduced mass the stretch of a bond to one of its atoms is too low, by up to about half where that atom is much the lighter. Reactants and products are each at their lowest found, and apart, from runs that aren't among those timed here. Atoms count as bonded within 1.22 times the sum of their covalent radii plus 0.1 Å, and hollows of different stacking aren't told apart.", "search": "The learned potential PET-MAD began 18 scans and 40 guesses with the bonds half made, and refined the lowest, which it also tried at 24 other places. Another learned potential climbed from 32 copies of the lowest tops. DFT tried 4 of the lowest paths, and a lower one may exist. Moves between sites and conformers are taken to be faster than the step. One calculator jumped between all these structures, which is the likely cause of any warning on its trajectory's energy.", "known_errors": ["Against 15 barriers of small molecules on Ru, Rh, Ir and NiAl, derived from measurements (three are those of functionals that match molecular beams, one of them RPBE), the mean absolute error was 0.41 eV (46% of the mean size) in rev-vdW-DF2, 0.50 (55%) in r²SCAN+rVV10, 0.35 (39%) in optB88-vdW and 0.16 (18%) in RPBE. On average rev-vdW-DF2 put the 7 from the gas 0.56 eV (77%) too low, the 5 splittings on the surface 0.29 eV (31%) too low and the 3 recombinations 0.28 eV (22%) too high. In rev-vdW-DF2, 29 differences between them of over 0.2 eV (0.87 on average) were 58% off, and 86% had the right sign. So rev-vdW-DF2 missed our pass mark (0.2 eV and 25%, with differences under 50% off and 85% right in sign). RPBE met it. Trends between faces are barely tested. No measured case had a halogen, a precursor or a large ligand, or was on Mo or a silicide.", "In all 26 whole reactions that were checked against tabulated enthalpies (of metal halides, carbonyls and RuO₄), all four methods put the way from the gaseous precursor to the film too far uphill, by a mean 1.6 to 1.9 eV a molecule (47% to 57% of the mean size). Their spread doesn't show this error, and how it's shared among the steps is unknown.", "A random 162 steps were searched again on PET-MAD alone, about three times as hard and from another seed. In rev-vdW-DF2 its top was over 0.1 eV lower (about 14% of a typical barrier) in 24, and that much higher in 11. Only 10 of the lower ones were converged saddles that lead to the products, and those were at most 0.5 eV lower.", "As a test of the program alone, VASP made r²SCAN+rVV10 single points on the same structures for 1099 steps of smaller fragments without spin. Its barriers differed from our DFT code's by a mean 0.004 eV (0.6% of their mean size), and by at most 0.03."], "outcome": "The top is a saddle that was converged on DFT's forces, with a negative curvature along its mode. DFT relaxations from its two sides gave the structures before and after it. Those could stop at 0.05 eV/Å, so either may be a shelf and no true minimum.", "top_above_the_reactants_eV": {"rev-vdW-DF2": 0.49, "r²SCAN+rVV10": 0.68, "optB88-vdW": 0.44, "RPBE": 0.35, "range": "0.33 eV, 67% of their mean size (0.24 eV without RPBE)"}, "reaction_energy_eV": {"rev-vdW-DF2": 0.12, "r²SCAN+rVV10": 0.23, "optB88-vdW": 0.08, "RPBE": -0.02, "range": "0.25 eV, 222% of their mean size (0.15 eV without RPBE)", "signs": "too near zero to tell"}, "rates": {"about": "By transition-state theory, at kT/h over the highest in free energy of the top and the two sides, with no tunnelling, diffusion or count of equivalent paths. Where two fragments meet, a constant is per site, and is to be multiplied by both coverages. The adsorbate's atoms vibrate harmonically on a rigid slab, with imaginary modes and those under 50 cm⁻¹ raised to that, which understates the entropy of what is loosely bound.", "°C": [200, 300, 400], "forward": {"rev-vdW-DF2_zero_point_change_to_the_top_eV": -0.01, "rev-vdW-DF2_prefactor_over_the_top_at_300_°C_per_s": "5.5e+12", "log10_rate_constant_per_s": {"rev-vdW-DF2": [7.6, 8.5, 9.1], "r²SCAN+rVV10": [5.6, 6.9, 7.7], "optB88-vdW": [8.2, 9.0, 9.6], "RPBE": [9.1, 9.7, 10.2], "range": [3.5, 2.8, 2.5], "range_without_RPBE": [2.6, 2.1, 1.9]}}, "backward": {"rev-vdW-DF2_zero_point_change_to_the_top_eV": 0.0, "rev-vdW-DF2_prefactor_over_the_top_at_300_°C_per_s": "2.6e+12", "log10_rate_constant_per_s": {"rev-vdW-DF2": [8.4, 9.1, 9.6], "r²SCAN+rVV10": [7.6, 8.5, 9.1], "optB88-vdW": [8.7, 9.3, 9.8], "RPBE": [8.4, 9.1, 9.6], "range": [1.1, 0.8, 0.7], "range_without_RPBE": [1.1, 0.8, 0.7]}}}, "in_rev-vdW-DF2": {"apart": {"Al(CH3CH(CH2)CH3)Cl*": "Al to 2 Al and 1 Cu; Cl to 1 Al", "Al(CH3CH(CH2)CH3)*": "Al to 3 Al and 2 Cu", "Cl*": "Cl to 1 Al"}, "along_the_path": {"before": {"eV_against_the_top_on_the_structures_mesh": -0.43, "parting_Al1–Cl15_Å": 2.34, "bonded": "Al to 3 Al and 2 Cu; Cl to 1 Al"}, "top": {"eV_against_the_top_on_the_structures_mesh": 0.0, "parting_Al1–Cl15_Å": 3.21, "bonded": "Al to 2 Al; Cl to 1 Al"}, "after": {"eV_against_the_top_on_the_structures_mesh": -0.25, "parting_Al1–Cl15_Å": 4.39, "bonded": "Al to 3 Al and 2 Cu; Cl to 1 Al"}}, "at_the_top": {"bonds_to_the_slab_Å": {"Al1–Al(s)": [2.57, 2.59], "Cl15–Al(s)": [2.22]}, "own_bonds_Å": {"Al1–C2": 1.99, "C2–C5": 1.54, "C5–C7": 1.53, "C5–C11": 1.53}, "bader_charge_e": "not given, as its basins were doubtful", "work_function_eV": {"clean": 4.09, "with_it": 4.48}, "largest_move_of_a_slab_atom_Å": 0.45, "wavenumbers_cm-1": "77i 37 47 56 64 75 106 126 162 221 238 264 265 339 374 412 616 621 799 898 927 937 981 1031 1132 1147 1182 1299 1306 1348 1365 1385 1429 1438 1449 1453 2871 2905 2912 2927 2949 2970 2991 2998 3002", "structure_Å": "Al1 0.00 0.00 1.91; C2 0.26 -0.54 3.80; H3 -0.62 -0.21 4.38; H4 0.25 -1.65 3.84; C5 1.54 0.02 4.43; H6 2.40 -0.28 3.80; C7 1.51 1.55 4.47; H8 0.67 1.90 5.08; H9 1.40 1.98 3.46; H10 2.44 1.96 4.90; C11 1.78 -0.56 5.83; H12 1.84 -1.65 5.80; H13 0.95 -0.28 6.50; H14 2.71 -0.17 6.27; Cl15 -1.96 2.51 2.33; Al(s) 1.56 1.11 0.16; Al(s) -1.81 -0.45 0.14; Al(s) -1.93 3.15 0.21"}}, "run_times": ["a search for a fragment's poses with the learned potential PET-MAD (130 atoms): 1,342 s on 16 vCPUs (AMD EPYC).", "a search for a step's saddles with the learned potential PET-MAD (130 atoms): 1,244 s on 16 vCPUs (Intel Xeon).", "rev-vdW-DF2 search for a saddle and its ends in our DFT code, with the learned potential PET-MAD choosing the steps, 2 runs (130 atoms): 1,642 to 1,882 s each on 16 vCPUs (Intel Xeon).", "rev-vdW-DF2 relaxation of a slab in our DFT code (115 atoms): 109 s on 16 vCPUs (Intel Xeon).", "rev-vdW-DF2 single point on a slab in our DFT code, with a search for lower electronic states, 3 runs (115 to 130 atoms): 36 to 521 s each on 16 vCPUs (AMD EPYC).", "r²SCAN+rVV10 single point on a slab in our DFT code, with a search for lower electronic states, 2 runs (115 to 130 atoms): 228 to 451 s each on 16 vCPUs (AMD EPYC, Intel Xeon).", "optB88-vdW single point on a slab in our DFT code, with a search for lower electronic states, 2 runs (115 to 130 atoms): 135 to 214 s each on 16 vCPUs (Intel Xeon).", "RPBE single point on a slab in our DFT code, with a search for lower electronic states, 2 runs (115 to 130 atoms): 77 to 85 s each on 16 vCPUs (AMD EPYC).", "searches for saddles and their ends with a learned potential, and not DFT (130 atoms): 27 s on one shared H100.", "rev-vdW-DF2 force constants of an adsorbate by finite differences in our DFT code, 3 runs (130 atoms): 743 to 1,628 s each on 16 vCPUs (AMD EPYC, Intel Xeon)."]}